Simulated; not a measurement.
{"formula": "UNp2F11", "space_group": "Ibam", "property": "magnetic ground state among collinear orders", "method": {"name": "r²SCAN+U (U = 1 eV on uranium and 1 eV on Np)", "program": "dft", "known_error": "Our tests don't give its error for the magnetic order of a compound of Np or Pu, and it can choose the wrong order, or give one to a crystal that really has none."}, "notes": ["The moments are spins alone, and a site's is that within a sphere whose radius is about 0.4 of its atom's shortest bond.", "The values with spin–orbit coupling rest on a further run, with no atom moved and the spins started along c. All the others leave it out. A small change in an actinide's spin doesn't show that the coupling matters little.", "The polarisation is averaged over about 0.1 eV.", "The moments on uranium and neptunium are the spins alone, without the orbital moment, which opposes the spin and is usually as large or larger. The real moments on uranium and neptunium, and their order, may be quite different, or they may vanish."], "caution": "Some of these results are doubtful; see the notes after them.", "values": {"magnetic_order": "ferromagnetic", "kind_of_order_is_decided_in_this_method": false, "net_moment_μB_per_formula_unit": 9.0, "magnetisation_T": 0.42, "site_moments_μB": {"U": 1.73, "Np": 2.99}, "spin_polarisation_at_fermi_level_percent": 100, "whole_band_gap_of_the_insulating_spin_eV": 6.03, "with_spin_orbit": {"sizes_of_spin_moments_μB": {"U": 1.63, "Np": 2.86}, "net_spin_moment_μB_per_formula_unit": 8.63}, "without_it_on_the_same_k_points": {"sizes_of_spin_moments_μB": {"U": 1.73, "Np": 2.99}, "net_spin_moment_μB_per_formula_unit": 9.0}, "list_of_orders": [{"order": "parallel spins", "energy_meV_per_magnetic_atom": 0}, {"order": "spins opposed in none of the Np–Np pairs at 4.46 Å, half of the Np–U pairs at 4.53 Å, half at 4.56 Å and none of the Np–Np pairs at 6.03 Å", "energy_meV_per_magnetic_atom": 1.3}, {"order": "spins opposed in none of the Np–Np pairs at 4.46 Å, half of the Np–U pairs at 4.53 Å, half at 4.56 Å and all of the Np–Np pairs at 6.03 Å", "energy_meV_per_magnetic_atom": 1.5}, {"order": "Np opposed to U (spins opposed in none of the Np–Np pairs at 4.46 Å, all of the Np–U pairs at 4.53 Å, all at 4.56 Å and none of the Np–Np pairs at 6.03 Å)", "energy_meV_per_magnetic_atom": 3.2}]}, "structure": {"cell": {"a": 8.401, "b": 10.71, "c": 11.098}, "sites": [["U", "4a", 0, 0, 0.25], ["Np", "8j", 0.1417, 0.3193, 0], ["F", "4d", 0.5, 0, 0], ["F", "8j", 0.1303, 0.7159, 0], ["F", "16k", 0.09, 0.1692, 0.1432], ["F", "16k", 0.2147, 0.0688, 0.3605]], "relaxed_in": "r²SCAN+U (U = 1 eV on uranium and 1 eV on Np)", "starting_structure": "a calculated one from the Alexandria database"}, "ground_state": {"method": "r²SCAN+U", "program": "dft", "energy_above_hull_meV_per_atom": 66}, "notes_on_the_results": {"notes": ["By their coarse meshes of k-points, the list's energies can be several meV off.", "The magnetic order is undecided, since the lowest states are too close to rank with confidence. One of them has a net moment of 7.0 μB per formula unit, and the values are for another. The pairs that F bridges at over 140° are Np–F–Np at 4.46 Å (159°) and 4.54 Å (180°); and Np–F–U at 4.53 Å (159°) and 4.56 Å (166°).", "This is the lowest state found from 19 collinear starts. The list's distances and energies, per U or Np atom, are from rougher runs with fewer k-points, on the structure relaxed from parallel spins. With the full k-points, and relaxed only where that promised a gain, the best other state lies 1.5 meV per U or Np atom higher. The list leaves out further states, from +3.2 up.", "The electrons with a U may settle in several states, and this is the lowest that a search found in this cell. A run that starts from free atoms' orbitals, with high parallel spins, ends instead in another metallic state. That lies 10 meV per atom above the lowest state that a search of the orbitals finds, with both on a starting guess that a learned potential had relaxed and DFT hadn't.", "The ground state's Fermi level lies about 0.2 eV above a gap of about 0.8 eV, with 2 electrons between them for every 28 atoms, and about 0.2 eV below a gap of about 0.7 eV, with 2 holes between them for every 28 atoms. It is a half-metal, with its gap in the minority spin.", "The crystal comes out as a metal with its U, which suits insulators: a U favours moments, and an order of charges or orbitals that would open a gap can be missed."]}}